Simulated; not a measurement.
{"formula": "ZrSiO4", "space_group": "I4_1/amd", "property": "point defect", "of": {"defect": "P on Si's site"}, "method": {"name": "r²SCAN supercell at one k-point, searched from several starting structures in PBEsol, corrected for its size, and set against HSE06's band edges, with the energies of the states that are stable or nearly so from a larger supercell of 252 atoms", "program": "VASP 6.6.1, with our DFT code for the band edges and the permittivity, and pydefect 0.10.1 for the correction", "known_error": "Twenty donors' levels were 0.15 eV from measured ones on average, but the seven deeper than 0.1 eV were 0.4 off and the worst 1.4; formation energies were 0.5 eV off for Schottky and Frenkel pairs, nearly all in halides, and a like calculation of neutral oxygen vacancies was 0.8 eV off; those tests had no larger supercell."}, "notes": ["Charges from +1 to −3 were calculated, in a supercell of 96 atoms whose images lie 11.1 Å apart. There, at one mean-value k-point, away from Γ, VASP relaxed 15 defect structures with PBEsol, and then, with r²SCAN, the best at each charge that the defect held. A relaxation stops, often at its first step in the second functional, once it is predicted to gain under 4 meV more in the first or 8 meV in the second, and that gain is counted. One that runs out of steps may have up to 50 meV left. The size correction (after Kumagai and Oba) uses a static permittivity of 11.9 to 12.6 by axis.", "The remaining notes are on the crystal's structure and ground state.", "The gap in r²SCAN is typically 20 to 30% too narrow, by our tests."], "caution": "Some of these results are doubtful; see the notes after them.", "values": {"host_band_gap_eV": 6.45, "stable_charges": [1, 0, -1], "transition_levels": [{"charges": "+1/0", "above_valence_band_eV": 5.46, "below_conduction_band_eV": 0.98, "kind": "electron localised at the defect"}, {"charges": "0/-1", "above_valence_band_eV": null, "below_conduction_band_eV": null}], "formation_energy_with_fermi_level_at_valence_band_top_eV": {"+1": -4.02, "0": 1.44, "-1": 7.23}, "formation_energy_with_fermi_level_in_mid_gap_eV": -0.8, "growth_for_these_energies": {"favours_the_defect": "most", "chemical_potentials_from_elements_at_0_K_eV": {"P": 0.0, "Si": -2.23}, "in_equilibrium_with": ["elemental P", "solid ZrO₂ from the Materials Project", "solid Zr₂O(PO₄)₂ from the Materials Project"]}, "unpaired_electrons": {"+1": 0, "0": 1, "-1": 0}, "capture_of_a_carrier": {"charge_before": 0, "captures": "hole", "zero_phonon_line_eV": 5.46, "relaxation_energy_eV": 0.76, "mean_phonon_energy_meV": 94, "huang_rhys_factor": 8.0, "classical_barrier_to_nonradiative_capture_eV": 7.27, "emission_peak_if_radiative_eV": 4.7, "emission_width_at_300_K_eV": 0.65}}, "structure": {"origin_choice": 2, "cell": {"a": 6.624, "c": 5.989}, "sites": [["Zr", "4a", 0, 0.75, 0.125], ["Si", "4b", 0, 0.25, 0.375], ["O", "16h", 0, 0.066, 0.1959]], "relaxed_in": "r²SCAN", "starting_structure": "a measured one from the Crystallography Open Database"}, "ground_state": {"method": "r²SCAN", "program": "our DFT code", "energy_above_hull_meV_per_atom": 0, "magnetic_order": "none"}, "notes_on_the_results": {"notes": ["Aligned by the mean electrostatic potential, HSE06's valence-band top lies 0.81 eV below r²SCAN's, and its conduction-band bottom 0.40 eV above r²SCAN's, whose gap is 5.23 eV with the supercell's settings. Unless it is said below, a deep level stays put while those edges move, so its depth changes by that edge's shift.", "With r²SCAN, VASP also relaxed the states that are stable or nearly so in a larger supercell, of 252 atoms whose images lie 14.5 Å apart, and corrected them likewise. That changed their energies by −0.01 eV at +1, 0.00 eV at 0 with the electron trapped and +0.04 eV at −1. The results include those changes, while the structures, the relaxation that follows a capture and any other state's energy are the first cell's. Counting from the valence-band top, the first cell alone gave (+1/0) at 5.45 eV; (0/−1) unsettled at 5.75 eV.", "At the level (+1/0) the electron is localised on a single Zr (one with 8 O neighbours). Its energy is taken from the orbital that it fills, in the distorted cell with that orbital empty, since r²SCAN would spread it out, and moves with the conduction-band bottom from r²SCAN to HSE06. The level (0/−1) isn't settled, since if the localised electron comes out too deep, it comes out too near the conduction band. The crossing (+1/−1) doesn't depend on that, and lies 5.63 eV above the valence-band top.", "At a charge of +1, it has 4 O at 1.54 Å, where Si had 4 O at 1.62 Å. At a charge of −1, it has 3 O at 1.56 to 1.59 Å, where Si had 4 O at 1.62 Å (of which 1 O is now 2.85 Å away), and lies 1.1 Å off the site. At a charge of 0 the defect has the localised electron. 86% of its orbital is on one Zr. The Zr's 8 bonds to O, of 2.10 to 2.28 Å, lengthen by between 0.04 and 0.09 Å.", "At a charge of 0 the defect can capture a hole from the valence-band top, which frees 5.46 eV. The atoms then move, by 1.1 amu^½ Å in mass-weighted distance, and give 0.76 eV to phonons, so the emission peaks at 4.70 eV. Of that relaxation, 0.31 eV is the correction for the cell's size, mostly for the ions' polarisation beyond it. The motion and its forces are only those within the cell. By the forces that set off that motion, the phonons' mean energy is 94 meV, and so the Huang–Rhys factor is 8.0. That makes the band 0.63 eV wide at half its height in the cold, and 0.65 eV at 300 K. The two states' parabolas cross 7.3 eV up, which is the classical barrier to capture without light. Any error in HSE06's gap passes into these energies. Stiff modes rule the phonons' mean energy, so the Huang–Rhys factor is a lower bound. The hole is taken from its band's edge, though by this method it first traps itself in this crystal, by 0.32 eV, which would lower the zero-phonon line by as much. In our tests in GaN, this method's emission peaks were 0.15 to 0.9 eV too low.", "By this method an electron also traps itself in the perfect crystal, by 0.57 eV, so no more than the rest of its depth binds it to the defect.", "These numbers aren't settled, and are only for information. Counted from the valence-band top, the runs put the level (0/−1) at 5.79 eV.", "O₂ is taken as no richer than at 1000 K and 1 bar, and all else is at 0 K. With the Fermi level less than 4.02 eV above the valence-band top its energy is below zero, so it would form until it had pushed the Fermi level back.", "The charge 0 is stable by only 0.17 eV, which is within this method's error, so it may not be stable at all. Only the nearest neighbours are listed, so longer bonds may be left out. HSE06 often makes so wide a gap too narrow, by a few tenths of an eV or, in the widest, by over 2 eV, so levels may lie further from one edge or both than is given, and one just inside the true gap may be missed. The edges' error also passes into the formation energies of charged states, and of those with a shallow or localised carrier."]}, "run_times": {"this_property": ["Our DFT code, r²SCAN single point (12 atoms, 4×4×4 k-mesh): 5 s on 4 vCPUs (AMD EPYC).", "Our DFT code, HSE06 single point with band energies (12 atoms, 45 k-points, bands at 5 k-points): 21 s on 16 vCPUs (AMD EPYC).", "Our DFT code, r²SCAN single point with band energies (12 atoms, 192 k-points, bands at 4 k-points): 8 s on 4 vCPUs (AMD EPYC).", "Our DFT code, r²SCAN DFPT Γ-point phonons, permittivity and Born charges with their ground state (12 atoms, 4×4×4 k-mesh, further k-points of its own for the field's response): 8 s on 16 vCPUs (AMD EPYC).", "pydefect, finite-size charge corrections, 25 runs: 2 to 4 s each on 4 vCPUs, summing to 59 s.", "Its runs, timed or not, include those on the perfect crystal, and any on an element, but not those behind its hull of competing phases."]}}